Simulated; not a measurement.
{"formula": "BaSrAl", "space_group": "Cmcm", "property": "plasma frequency and Fermi velocity", "method": {"name": "r²SCAN", "program": "The DFT code and BoltzTraP2 26.3.1", "known_error": "In our tests on 28 metals, its plasma frequencies missed the measured ones by 13% in the median and were mostly too high, most of all in the magnets Fe and FeSn, at 1.7 and 2.6 times the measured."}, "notes": ["BoltzTraP2 interpolated the bands from 334 irreducible k-points. The sums over the Fermi surface are at 300 K, without spin–orbit coupling. The plasma frequency is Drude's, unscreened. All electrons are taken to have one mean free path λ, which isn't calculated. Correlations that make electrons heavier are left out.", "These are the figures of the magnetic order that is given, and can change much with that order."], "caution": "The crystal's structure or ground state is in some doubt; see the notes after the results.", "values": {"plasma_frequency_eV": 1.86, "rms_fermi_velocity_1e5_m_per_s": 2.53, "resistivity_times_mean_free_path_1e-16_ohm_m2": 40.8, "lowest_plasma_frequency_eV": 1.25, "highest_plasma_frequency_eV": 2.48, "resistivity_times_mean_free_path_along_best_axis_1e-16_ohm_m2": 24.6, "resistivity_times_mean_free_path_along_worst_axis_1e-16_ohm_m2": 77.2, "spin_polarisation_of_current_percent": -36}, "structure": {"cell": {"a": 5.263, "b": 21.884, "c": 4.652}, "sites": [["Ba", "4c", 0, 0.0816, 0.25], ["Sr", "4c", 0, 0.3055, 0.25], ["Al", "4c", 0, 0.4697, 0.25]], "relaxed_in": "r²SCAN", "starting_structure": "a calculated one from the Alexandria database"}, "ground_state": {"method": "r²SCAN", "program": "dft", "energy_above_hull_meV_per_atom": 57, "magnetic_order": "ferromagnetic", "kind_of_order_is_decided_in_this_method": false}, "notes_on_the_results": {"notes": ["The plasma frequency is 2.48 eV along c, 1.64 along a and 1.25 along b, with a root mean square of 1.86.", "The resistivity times λ is 24.6 × 10⁻¹⁶ Ω m² along c, 50.2 along a and 77.2 along b, with a harmonic mean of 40.8.", "The mean plasma frequency is 1.05 eV for the majority spin and 1.54 eV for the minority spin, which add in squares. In these sums the two spins have 0.41 and 0.51 states per eV and atom, with root-mean-square velocities of 2.14 and 2.81 × 10⁵ m/s. With one relaxation time, the current's spin polarisation is 36%, in favour of the minority spin.", "The remaining notes are on the crystal's structure and ground state.", "The magnetic order is undecided, since a rougher run with opposed spins, which are slight within the atomic spheres, ended near or below parallel spins and wasn't followed up. DFT often gives a metal weak moments that the real one lacks, so this one's may not be real."]}, "run_times": {"this_property": ["r²SCAN single point with band energies, 5 runs (6 atoms, 360 k-points, spin-polarised): from 21 s (bands at 334 k-points) to 47 s (bands at 320 k-points) on 16 vCPUs (Intel Xeon), summing to 3.0 min.", "BoltzTraP2, band interpolation and Boltzmann transport, 3 runs (6 atoms): from 3 s (11 bands, 60 irreducible k-points) to 4 s (12 bands, 334 irreducible k-points) on 4 vCPUs (AMD EPYC), summing to 10 s.", "Together these used 49 vCPU-minutes."]}}